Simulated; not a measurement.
{"formula": "Tl2PbMo2O8", "space_group": "R-3m", "property": "electronic permittivity and Born charges", "method": {"name": "HSE06 perturbation theory, with the ions held, on the structure from r²SCAN", "program": "dft", "known_error": "In our tests of HSE06 on 19 crystals without moments, the electronic permittivity was typically 2% from the measured one, and at worst 35% too low."}, "notes": ["The indices and the reflectance, at normal incidence, hold well below the gap and above the vibrations, and the polarisability is by Clausius and Mossotti's relation. A single permittivity is a mean over directions, and the single index and the reflectance follow from the mean electronic permittivity. The principal indices are listed lowest first, and the birefringence is their spread.", "Tensors have x along a and y in the plane of a and b, and a Born tensor is that of the atom at its site's listed position, with a row for each direction of the field. An element's sites are numbered in the structure's order.", "The values leave out spin–orbit coupling.", "The remaining notes are on the crystal's structure and ground state.", "In a wide-gap oxide of Ti, V, Nb, Ta, Mo or W, the gap in r²SCAN is typically 0 to 15% below the measured edge of absorption, by our tests.", "With spin–orbit coupling a gap in r²SCAN is usually too narrow, so it needn't be nearer the real one than the gap without."], "caution": "Some of these results are doubtful; see the notes after them.", "values": {"electronic_permittivity": 4.14, "refractive_index": 2.03, "principal_refractive_indices": [1.996, 2.053, 2.053], "birefringence": 0.057, "reflectance_below_the_gap": 0.116, "electronic_polarisability_Å3_per_formula_unit": 27.9, "electronic_permittivity_tensor": [[4.22, 0, 0], [0, 4.22, 0], [0, 0, 3.98]], "born_charges_e": [{"site": "Tl", "mean": 2.04, "tensor": [[1.6, 0, 0], [0, 1.6, 0], [0, 0, 2.9]]}, {"site": "Pb", "mean": 3.41, "tensor": [[3.5, 0, 0], [0, 3.5, 0], [0, 0, 3.22]]}, {"site": "Mo", "mean": 4.18, "tensor": [[4.64, 0, 0], [0, 4.64, 0], [0, 0, 3.28]]}, {"site": "O1", "mean": -1.56, "tensor": [[-0.68, 0, 0], [0, -0.68, 0], [0, 0, -3.31]]}, {"site": "O2", "mean": -2.12, "tensor": [[-3.18, 1.3, 0.41], [1.3, -1.69, -0.24], [0.49, -0.29, -1.5]]}]}, "structure": {"cell": {"a": 6.05, "c": 21.601}, "sites": [["Tl", "6c", 0, 0, 0.1922], ["Pb", "3a", 0, 0, 0], ["Mo", "6c", 0, 0, 0.3948], ["O", "6c", 0, 0, 0.314], ["O", "18h", 0.1612, 0.8388, 0.5794]], "relaxed_in": "r²SCAN", "starting_structure": "a calculated one from the Materials Cloud three-dimensional crystals database, as copied in the data set Massive Atomic Diversity"}, "ground_state": {"method": "r²SCAN", "program": "dft", "energy_above_hull_meV_per_atom": 25, "magnetic_order": "none"}, "notes_on_the_results": {"notes": ["The structure's stability wasn't tested in HSE06. In r²SCAN a vibration at Γ is imaginary, at 52i cm⁻¹."]}, "run_times": {"this_property": ["HSE06 single point (13 atoms, 16 k-points): 7 s on 16 vCPUs (AMD EPYC).", "HSE06 DFPT permittivity and Born charges with their ground state (13 atoms, 16 k-points, further k-points of its own for the field's response): 34 s on 16 vCPUs (AMD EPYC).", "Together these used 11 vCPU-minutes."]}}